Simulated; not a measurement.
{"formula": "SiC", "space_group": "F-43m", "property": "sound speeds, the Debye temperature, and rough estimates of the thermal conductivity", "method": {"name": "Christoffel's equation for sound, starting from the crystal as relaxed in PBE", "program": "dft", "run_in": "PBE", "by_quantity": ["Debye temperature, longitudinal speed of sound, transverse speed of sound: PBE, from the elastic constants"], "in_general": "The elastic constants, from strained cells in the ground state's own method, give the speeds and the Debye temperature. Cahill's model gives the conductivity of a glass, and Slack's formula a rough one for the crystal, with no scattering calculated and the anharmonicity guessed from Poisson's ratio. In our test on 51 measured crystals, with r²SCAN's elastic constants, Slack's was typically off by a factor of 2.6, either way. The ground state's own program gives the stresses. Our own scripts fit the elastic constants to them, and apply the published formulas."}, "values": {"longitudinal_sound_speed_of_a_polycrystal_in_km/s": 12.06, "shear_sound_speed_of_a_polycrystal_in_km/s": 7.66, "Debye_mean_of_the_sound_speeds_in_km/s": 8.35, "highest_sound_speed_in_any_direction_in_km/s": 12.95, "lowest_sound_speed_in_any_direction_in_km/s": 6.35, "acoustic_impedance_of_a_polycrystal_in_MRayl": 38.2, "Debye_temperature_from_the_elastic_constants_in_K": 1135, "least_lattice_thermal_conductivity_at_300_K_by_Cahill's_model_in_W/(m_K)": 1.71, "lattice_thermal_conductivity_at_300_K_by_Slack's_formula_in_W/(m_K)": 341.8}, "structure": {"cell": {"a": 4.38}, "sites": [["Si", "4a", 0, 0, 0], ["C", "4c", 0.25, 0.25, 0.25]], "relaxed_in": "PBE", "starting_structure": "a measured one from the Crystallography Open Database"}, "notes_on_the_results": {"notes": ["Sound, from the elastic constants by the DFT code's PBE: in a polycrystal 12.06 km/s lengthwise and 7.66 in shear, from a bulk modulus of 213 GPa, a shear modulus of 186 GPa and a density of 3.17 g/cm³. Its acoustic impedance is 38.2 MRayl.", "The three waves' speeds in km/s are 11.00, 8.69 and 8.69 along a. Over all directions they range from 6.35 to 12.95.", "Debye temperature: 1135 K, from a mean speed of 8.35 km/s, which is over the single crystal's directions and weights the slowest waves most.", "Cahill's model gives 1.71 W/(m K) at 300 K for the conductivity that its lattice would have as a glass, which is roughly the least that it could have.", "Slack's formula gives 340 W/(m K) at 300 K, for 2 atoms in the primitive cell and a Grüneisen parameter of 1.15, which is only guessed from Poisson's ratio, 0.16. No scattering of phonons was calculated."]}, "run_times": {"this_calculation": ["PBE relaxation in a fixed cell for the elastic constants, 2 runs (2 atoms, 10×10×10 k-mesh, 3 steps): 3 s each on 4 vCPUs."]}}